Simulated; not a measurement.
{"formula": "Li3BN2", "space_group": "I4_1/amd", "property": "band gap under pressure", "method": {"name": "r²SCAN, from cells of slightly less and more volume with the shape and atoms relaxed, at 0 K", "program": "dft", "known_error": "In our tests of r²SCAN on nine mostly stiff crystals without moments, the gap's dE/d ln V was on average 1.0 eV from the measured one and its dE/dP 7 meV per GPa, though a soft crystal's error per GPa can be many times that."}, "notes": ["The remaining notes are on the crystal's structure and ground state.", "The gap in r²SCAN is typically 20 to 30% too narrow, by our tests."], "structure": {"origin_choice": 2, "cell": {"a": 6.57, "c": 10.261}, "sites": [["Li", "8e", 0, 0.25, 0.0001], ["Li", "16g", 0.2752, 0.5252, 0.875], ["B", "8e", 0, 0.25, 0.2278], ["N", "16h", 0, 0.0464, 0.2233]], "relaxed_in": "r²SCAN", "starting_structure": "a calculated one from the Materials Project"}, "values": {"gap_slope_with_pressure_meV_per_GPa": 29.0, "gap_slope_with_log_volume_eV": -2.03, "least_direct_gap_slope_with_log_volume_eV": -2.03, "hydrostatic_bulk_modulus_GPa": 70.0}, "ground_state": {"method": "r²SCAN", "program": "dft", "energy_above_hull_meV_per_atom": 0, "band_gap_eV": 3.85, "magnetic_order": "none"}, "notes_on_the_results": {"notes": ["With 2% less and more volume (steps of 0.02 in ln V), and the shape and atoms relaxed, the pressure changes by +1.45 and −1.35 GPa, which is a bulk modulus of 70.0 GPa. Each 1% of volume changes a by 0.23% and c by 0.55%.", "The r²SCAN gap changes by +41 meV when squeezed and by −40 meV when stretched, so dE/d ln V is −2.03 eV and dE/dP is 29.0 meV per GPa.", "The gap stays direct, so the least direct gap has nearly the same slope."]}, "run_times": {"this_property": ["r²SCAN relaxation in a fixed cell, 5 runs (24 atoms, 200 k-points): from 6 s (1 step) to 12 s (5 steps) on 16 vCPUs (AMD EPYC), summing to 41 s.", "r²SCAN single point with band energies, 2 runs (24 atoms, 75 k-points, bands at 37 k-points): 6 to 7 s each on 16 vCPUs (AMD EPYC).", "r²SCAN single point with band energies (24 atoms, 75 k-points, bands at 32 k-points): 12 s on 4 vCPUs (AMD EPYC).", "Together these used 15 vCPU-minutes."]}}